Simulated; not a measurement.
{"series": "the step H in the N vacancy → the vacancy + H on a nearby anion, in a cell of charge +2, at the N vacancy of GaN in a stack of Al₂O₃ on GaN(0001), by its depth at interface 2, the N face, (000-1), of GaN under Al₂O₃", "what_changes": "its depth, and with it the local bonds and strain, which differ from site to site", "about": "These values are gathered from the members' own records, and the series may have further members that aren't given here. A pair of members is compared in the methods that have both. The methods disagree on it if two put it in opposite orders, each by more than any stated margin, and it's otherwise too close to tell if one is within that margin. Signs are counted likewise. A percentage is null where the mean size is within the margin. Agreement between methods doesn't show that they're right.", "quantities": [{"quantity": "the barrier from the start, in eV", "methods_and_checks": ["Plane-wave PAW DFT, with waves that fade out about a cutoff of 510 eV and end at 561, the one k-point (¼, ¼, ¼) and 0.01 eV of Gaussian smearing. A learned potential proposed each route, and r²SCAN and HSE06 each relaxed its ends and its elastic band, unless a member's note says otherwise. The other hybrids are single points on HSE06's path, and the other functionals on r²SCAN's. Each member has its own lowest route, so the partner atoms can differ, as well as what the series changes. A route has a start and an end. Each is this route's own local minimum, with the reactants or the products side by side, and their lowest form can lie well under it. Against 10 measured activation energies of H₂'s reaction with dangling bonds and of the H's loss, with zero-point terms, HSE06 was 0.35 eV off on average (16% of their size). That missed our marks, but beat predicting no change between like cases. The others' mean misses were: HISS 0.36 eV (17%), r²SCAN 0.39 eV (18%). At the Si and Ge of a channel, its barriers counted from H₂ in the gas were on average 0.33 eV too low (21%), and its energies to free an H atom 0.48 eV too high (18%). Some of the measured barriers count from H₂ dissolved in the oxide, which could move that first error by 0.1 eV (6%) either way. Those are all in Si, SiGe, SiC or SiO₂, and no other material's, passivant's or step's energy was checked. On Al₂O₃ on GaN(0001): The disorder of so small a cell leaves a built-in field of about 0.9 V/nm in the film, in HSE06, which shifts its levels with depth. The Al₂O₃ has partly ordered, following the crystal, with its O in five planes, so it is no true glass, though its band edges are taken as the glass's."], "members": [{"member": "at a depth of 0.9 Å (N11, which was bonded to three Ga and one Al)", "note": "In r²SCAN another route's end, with the products placed otherwise, lies 0.38 eV under this one's, so the barrier from there is that much higher. The two paths differ in whether Ga29–H286 and Al178–O217 change, so some of the functionals' spread may come from that.", "HSE06": 1.99, "HISS": 2.17, "r²SCAN": 2.0}, {"member": "at a depth of 3.5 Å (N40, which was bonded to four Ga)", "HSE06": 2.45, "HISS": 2.73, "r²SCAN": 2.37}, {"member": "at a depth of 6.1 Å (N71, which was bonded to four Ga)", "note": "In r²SCAN another route's end, with the products placed otherwise, lies 0.41 eV under this one's, so the barrier from there is that much higher.", "HSE06": 2.36, "HISS": 2.65, "r²SCAN": 2.29}], "agreement": {"margin": 0.05, "all methods": {"on_each_member's_sign": {"agree": 3, "disagree": 0}, "on_each_pair's_order": {"agree": 3, "disagree": 0}}, "HISS against HSE06": {"on_each_member's_sign": {"agree": 3, "disagree": 0}, "on_each_pair's_order": {"agree": 3, "disagree": 0}, "mean_difference": 0.25, "mean_absolute_difference_as_percent_of_the_mean_size": 11.0, "mean_absolute_difference_in_changes_between_members_as_percent_of_their_mean_size": 23.9}, "r²SCAN against HSE06": {"on_each_member's_sign": {"agree": 3, "disagree": 0}, "on_each_pair's_order": {"agree": 3, "disagree": 0}, "mean_difference": -0.0467, "mean_absolute_difference_as_percent_of_the_mean_size": 2.4, "mean_absolute_difference_in_changes_between_members_as_percent_of_their_mean_size": 19.6}}}, {"quantity": "the reverse barrier, in eV", "methods_and_checks": ["Plane-wave PAW DFT, with waves that fade out about a cutoff of 510 eV and end at 561, the one k-point (¼, ¼, ¼) and 0.01 eV of Gaussian smearing. A learned potential proposed each route, and r²SCAN and HSE06 each relaxed its ends and its elastic band, unless a member's note says otherwise. The other hybrids are single points on HSE06's path, and the other functionals on r²SCAN's. Each member has its own lowest route, so the partner atoms can differ, as well as what the series changes. A route has a start and an end. Each is this route's own local minimum, with the reactants or the products side by side, and their lowest form can lie well under it. Against 10 measured activation energies of H₂'s reaction with dangling bonds and of the H's loss, with zero-point terms, HSE06 was 0.35 eV off on average (16% of their size). That missed our marks, but beat predicting no change between like cases. The others' mean misses were: HISS 0.36 eV (17%), r²SCAN 0.39 eV (18%). At the Si and Ge of a channel, its barriers counted from H₂ in the gas were on average 0.33 eV too low (21%), and its energies to free an H atom 0.48 eV too high (18%). Some of the measured barriers count from H₂ dissolved in the oxide, which could move that first error by 0.1 eV (6%) either way. Those are all in Si, SiGe, SiC or SiO₂, and no other material's, passivant's or step's energy was checked. On Al₂O₃ on GaN(0001): The disorder of so small a cell leaves a built-in field of about 0.9 V/nm in the film, in HSE06, which shifts its levels with depth. The Al₂O₃ has partly ordered, following the crystal, with its O in five planes, so it is no true glass, though its band edges are taken as the glass's."], "members": [{"member": "at a depth of 0.9 Å (N11, which was bonded to three Ga and one Al)", "note": "In r²SCAN another route's end, with the products placed otherwise, lies 0.38 eV under this one's, so the barrier from there is that much higher. The two paths differ in whether Ga29–H286 and Al178–O217 change, so some of the functionals' spread may come from that.", "HSE06": 0.41, "HISS": 0.46, "r²SCAN": 0.31}, {"member": "at a depth of 3.5 Å (N40, which was bonded to four Ga)", "HSE06": 1.36, "HISS": 1.51, "r²SCAN": 1.29}, {"member": "at a depth of 6.1 Å (N71, which was bonded to four Ga)", "note": "In r²SCAN another route's end, with the products placed otherwise, lies 0.41 eV under this one's, so the barrier from there is that much higher.", "HSE06": 0.99, "HISS": 1.08, "r²SCAN": 0.88}], "agreement": {"margin": 0.05, "all methods": {"on_each_member's_sign": {"agree": 3, "disagree": 0}, "on_each_pair's_order": {"agree": 3, "disagree": 0}}, "HISS against HSE06": {"on_each_member's_sign": {"agree": 3, "disagree": 0}, "on_each_pair's_order": {"agree": 3, "disagree": 0}, "mean_difference": 0.0967, "mean_absolute_difference_as_percent_of_the_mean_size": 10.5, "mean_absolute_difference_in_changes_between_members_as_percent_of_their_mean_size": 10.5}, "r²SCAN against HSE06": {"on_each_member's_sign": {"agree": 3, "disagree": 0}, "on_each_pair's_order": {"agree": 3, "disagree": 0}, "mean_difference": -0.0933, "mean_absolute_difference_as_percent_of_the_mean_size": 10.1, "mean_absolute_difference_in_changes_between_members_as_percent_of_their_mean_size": 4.2}}}, {"quantity": "the reaction energy, in eV", "methods_and_checks": ["Plane-wave PAW DFT, with waves that fade out about a cutoff of 510 eV and end at 561, the one k-point (¼, ¼, ¼) and 0.01 eV of Gaussian smearing. A learned potential proposed each route, and r²SCAN and HSE06 each relaxed its ends and its elastic band, unless a member's note says otherwise. The other hybrids are single points on HSE06's path, and the other functionals on r²SCAN's. Each member has its own lowest route, so the partner atoms can differ, as well as what the series changes. A route has a start and an end. Each is this route's own local minimum, with the reactants or the products side by side, and their lowest form can lie well under it. Against 10 measured activation energies of H₂'s reaction with dangling bonds and of the H's loss, with zero-point terms, HSE06 was 0.35 eV off on average (16% of their size). That missed our marks, but beat predicting no change between like cases. The others' mean misses were: HISS 0.36 eV (17%), r²SCAN 0.39 eV (18%). At the Si and Ge of a channel, its barriers counted from H₂ in the gas were on average 0.33 eV too low (21%), and its energies to free an H atom 0.48 eV too high (18%). Some of the measured barriers count from H₂ dissolved in the oxide, which could move that first error by 0.1 eV (6%) either way. Those are all in Si, SiGe, SiC or SiO₂, and no other material's, passivant's or step's energy was checked. On Al₂O₃ on GaN(0001): The disorder of so small a cell leaves a built-in field of about 0.9 V/nm in the film, in HSE06, which shifts its levels with depth. The Al₂O₃ has partly ordered, following the crystal, with its O in five planes, so it is no true glass, though its band edges are taken as the glass's."], "members": [{"member": "at a depth of 0.9 Å (N11, which was bonded to three Ga and one Al)", "note": "In r²SCAN another route's end, with the products placed otherwise, lies 0.38 eV under this one's, so the barrier from there is that much higher. The two paths differ in whether Ga29–H286 and Al178–O217 change, so some of the functionals' spread may come from that.", "HSE06": 1.58, "HISS": 1.71, "r²SCAN": 1.7}, {"member": "at a depth of 3.5 Å (N40, which was bonded to four Ga)", "HSE06": 1.09, "HISS": 1.22, "r²SCAN": 1.09}, {"member": "at a depth of 6.1 Å (N71, which was bonded to four Ga)", "note": "In r²SCAN another route's end, with the products placed otherwise, lies 0.41 eV under this one's, so the barrier from there is that much higher.", "HSE06": 1.37, "HISS": 1.57, "r²SCAN": 1.41}], "agreement": {"margin": 0.05, "all methods": {"on_each_member's_sign": {"agree": 3, "disagree": 0}, "on_each_pair's_order": {"agree": 3, "disagree": 0}}, "HISS against HSE06": {"on_each_member's_sign": {"agree": 3, "disagree": 0}, "on_each_pair's_order": {"agree": 3, "disagree": 0}, "mean_difference": 0.153, "mean_absolute_difference_as_percent_of_the_mean_size": 11.4, "mean_absolute_difference_in_changes_between_members_as_percent_of_their_mean_size": 14.3}, "r²SCAN against HSE06": {"on_each_member's_sign": {"agree": 3, "disagree": 0}, "on_each_pair's_order": {"agree": 3, "disagree": 0}, "mean_difference": 0.0533, "mean_absolute_difference_as_percent_of_the_mean_size": 4.0, "mean_absolute_difference_in_changes_between_members_as_percent_of_their_mean_size": 24.5}}}]}